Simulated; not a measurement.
{"series": "recombinative desorption, as the site's atoms change (reaction: CH₃* + H* → CH₄(g); crystal: Ge; face: (001)-2×1; cover of the other sites: none; site: facing atoms of two dimer rows)", "what_changes": "the site's atoms", "about": "These values are gathered from the members' own records, and the series may have further members that aren't given here. A pair of members is compared in the methods that have both. The methods disagree on it if two put it in opposite orders, each by more than any stated margin, and it's otherwise too close to tell if one is within that margin. Signs are counted likewise. A percentage is null where the mean size is within the margin. Agreement between methods doesn't show that they're right.", "quantities": [{"quantity": "the barrier from the lowest earlier minimum on the surface to the saddle, in eV", "methods_and_checks": ["Plane-wave PAW DFT on slabs in the DFT code, with no zero-point terms. A learned potential proposed the structures, r²SCAN+rVV10 converged them, and any other method is a single point on those. This sort of step missed our check against measurements. Against 6 measured barriers to the desorption of H₂ from Si, Ge and diamond, and of HCl and HBr from Ge, with zero-point terms added and the lowest of our mechanisms for each, r²SCAN+rVV10 was off by 0.33 eV on average (15% of their mean size), and too high in 4. On the same structures the error was 0.34 eV (15%) in HSE06-D3(BJ), 0.43 eV (19%) in rev-vdW-DF2, 0.49 eV (21%) in RPBE. Of 8 differences over 0.3 eV between those cases, r²SCAN+rVV10 had the right sign in 8, and was off by 0.63 eV (39%) on average. Most of the references rest on desorption peaks with an assumed prefactor, and are uncertain by about 15%. The largest misses, on diamond, are each for one mechanism. RPBE has no dispersion term, so can put a state that dispersion binds, as it does a large adsorbed molecule, far too high. The methods' agreement is therefore also counted without it."], "members": [{"member": "at facing atoms of two dimer rows (Ge–CH₃ and Ge–H)", "r²SCAN+rVV10": 1.98, "HSE06-D3(BJ)": 2.07, "rev-vdW-DF2": 1.72, "RPBE": 1.91}, {"member": "at facing atoms of two dimer rows (Ge–CH₃ and Sn–H)", "r²SCAN+rVV10": 1.8, "HSE06-D3(BJ)": 1.91, "rev-vdW-DF2": 1.58, "RPBE": 1.76}], "agreement": {"margin": 0.03, "all methods but RPBE": {"on_each_member's_sign": {"agree": 2, "disagree": 0}, "on_each_pair's_order": {"agree": 1, "disagree": 0}}, "all methods": {"on_each_member's_sign": {"agree": 2, "disagree": 0}, "on_each_pair's_order": {"agree": 1, "disagree": 0}}, "HSE06-D3(BJ) against r²SCAN+rVV10": {"on_each_member's_sign": {"agree": 2, "disagree": 0}, "on_each_pair's_order": {"agree": 1, "disagree": 0}, "mean_difference": 0.1, "mean_absolute_difference_as_percent_of_the_mean_size": 5.3, "mean_absolute_difference_in_changes_between_members_as_percent_of_their_mean_size": 11.1}, "rev-vdW-DF2 against r²SCAN+rVV10": {"on_each_member's_sign": {"agree": 2, "disagree": 0}, "on_each_pair's_order": {"agree": 1, "disagree": 0}, "mean_difference": -0.24, "mean_absolute_difference_as_percent_of_the_mean_size": 12.7, "mean_absolute_difference_in_changes_between_members_as_percent_of_their_mean_size": 22.2}, "RPBE against r²SCAN+rVV10": {"on_each_member's_sign": {"agree": 2, "disagree": 0}, "on_each_pair's_order": {"agree": 1, "disagree": 0}, "mean_difference": -0.055, "mean_absolute_difference_as_percent_of_the_mean_size": 2.9, "mean_absolute_difference_in_changes_between_members_as_percent_of_their_mean_size": 16.7}}}, {"quantity": "the largest rise on the whole way from the reactants to the products, any desorption included, in eV", "methods_and_checks": ["Plane-wave PAW DFT on slabs in the DFT code, with no zero-point terms. A learned potential proposed the structures, r²SCAN+rVV10 converged them, and any other method is a single point on those. This sort of step missed our check against measurements. Against 6 measured barriers to the desorption of H₂ from Si, Ge and diamond, and of HCl and HBr from Ge, with zero-point terms added and the lowest of our mechanisms for each, r²SCAN+rVV10 was off by 0.33 eV on average (15% of their mean size), and too high in 4. On the same structures the error was 0.34 eV (15%) in HSE06-D3(BJ), 0.43 eV (19%) in rev-vdW-DF2, 0.49 eV (21%) in RPBE. Of 8 differences over 0.3 eV between those cases, r²SCAN+rVV10 had the right sign in 8, and was off by 0.63 eV (39%) on average. Most of the references rest on desorption peaks with an assumed prefactor, and are uncertain by about 15%. The largest misses, on diamond, are each for one mechanism. RPBE has no dispersion term, so can put a state that dispersion binds, as it does a large adsorbed molecule, far too high. The methods' agreement is therefore also counted without it."], "members": [{"member": "at facing atoms of two dimer rows (Ge–CH₃ and Ge–H)", "r²SCAN+rVV10": 1.98, "HSE06-D3(BJ)": 2.07, "rev-vdW-DF2": 1.72, "RPBE": 1.91}, {"member": "at facing atoms of two dimer rows (Ge–CH₃ and Sn–H)", "r²SCAN+rVV10": 1.8, "HSE06-D3(BJ)": 1.91, "rev-vdW-DF2": 1.58, "RPBE": 1.76}], "agreement": {"margin": 0.03, "all methods but RPBE": {"on_each_member's_sign": {"agree": 2, "disagree": 0}, "on_each_pair's_order": {"agree": 1, "disagree": 0}}, "all methods": {"on_each_member's_sign": {"agree": 2, "disagree": 0}, "on_each_pair's_order": {"agree": 1, "disagree": 0}}, "HSE06-D3(BJ) against r²SCAN+rVV10": {"on_each_member's_sign": {"agree": 2, "disagree": 0}, "on_each_pair's_order": {"agree": 1, "disagree": 0}, "mean_difference": 0.1, "mean_absolute_difference_as_percent_of_the_mean_size": 5.3, "mean_absolute_difference_in_changes_between_members_as_percent_of_their_mean_size": 11.1}, "rev-vdW-DF2 against r²SCAN+rVV10": {"on_each_member's_sign": {"agree": 2, "disagree": 0}, "on_each_pair's_order": {"agree": 1, "disagree": 0}, "mean_difference": -0.24, "mean_absolute_difference_as_percent_of_the_mean_size": 12.7, "mean_absolute_difference_in_changes_between_members_as_percent_of_their_mean_size": 22.2}, "RPBE against r²SCAN+rVV10": {"on_each_member's_sign": {"agree": 2, "disagree": 0}, "on_each_pair's_order": {"agree": 1, "disagree": 0}, "mean_difference": -0.055, "mean_absolute_difference_as_percent_of_the_mean_size": 2.9, "mean_absolute_difference_in_changes_between_members_as_percent_of_their_mean_size": 16.7}}}, {"quantity": "the reaction energy, in eV", "methods_and_checks": ["Plane-wave PAW DFT on slabs in the DFT code, with no zero-point terms. A learned potential proposed the structures, r²SCAN+rVV10 converged them, and any other method is a single point on those. This sort of step missed our check against measurements. Against 6 measured barriers to the desorption of H₂ from Si, Ge and diamond, and of HCl and HBr from Ge, with zero-point terms added and the lowest of our mechanisms for each, r²SCAN+rVV10 was off by 0.33 eV on average (15% of their mean size), and too high in 4. On the same structures the error was 0.34 eV (15%) in HSE06-D3(BJ), 0.43 eV (19%) in rev-vdW-DF2, 0.49 eV (21%) in RPBE. Of 8 differences over 0.3 eV between those cases, r²SCAN+rVV10 had the right sign in 8, and was off by 0.63 eV (39%) on average. Most of the references rest on desorption peaks with an assumed prefactor, and are uncertain by about 15%. The largest misses, on diamond, are each for one mechanism. RPBE has no dispersion term, so can put a state that dispersion binds, as it does a large adsorbed molecule, far too high. The methods' agreement is therefore also counted without it."], "members": [{"member": "at facing atoms of two dimer rows (Ge–CH₃ and Ge–H)", "r²SCAN+rVV10": 0.52, "HSE06-D3(BJ)": 0.44, "rev-vdW-DF2": 0.2, "RPBE": -0.13}, {"member": "at facing atoms of two dimer rows (Ge–CH₃ and Sn–H)", "r²SCAN+rVV10": 0.17, "HSE06-D3(BJ)": 0.11, "rev-vdW-DF2": -0.14, "RPBE": -0.46}], "agreement": {"margin": 0.03, "all methods but RPBE": {"on_each_member's_sign": {"agree": 1, "disagree": 1}, "on_each_pair's_order": {"agree": 1, "disagree": 0}}, "all methods": {"on_each_member's_sign": {"agree": 0, "disagree": 2}, "on_each_pair's_order": {"agree": 1, "disagree": 0}}, "HSE06-D3(BJ) against r²SCAN+rVV10": {"on_each_member's_sign": {"agree": 2, "disagree": 0}, "on_each_pair's_order": {"agree": 1, "disagree": 0}, "mean_difference": -0.07, "mean_absolute_difference_as_percent_of_the_mean_size": 20.3, "mean_absolute_difference_in_changes_between_members_as_percent_of_their_mean_size": 5.7}, "rev-vdW-DF2 against r²SCAN+rVV10": {"on_each_member's_sign": {"agree": 1, "disagree": 1}, "on_each_pair's_order": {"agree": 1, "disagree": 0}, "mean_difference": -0.315, "mean_absolute_difference_as_percent_of_the_mean_size": 91.3, "mean_absolute_difference_in_changes_between_members_as_percent_of_their_mean_size": 2.9}, "RPBE against r²SCAN+rVV10": {"on_each_member's_sign": {"agree": 0, "disagree": 2}, "on_each_pair's_order": {"agree": 1, "disagree": 0}, "mean_difference": -0.64, "mean_absolute_difference_as_percent_of_the_mean_size": 185.5, "mean_absolute_difference_in_changes_between_members_as_percent_of_their_mean_size": 5.7}}}]}